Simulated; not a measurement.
{"formula": "Fe3Sn2", "space_group": "R-3m", "property": "dilute substitutional solute", "of": {"solute": "Al"}, "method": {"name": "r²SCAN supercell, relaxed in a fixed cell and corrected for its strain", "program": "dft", "known_error": "In pure non-magnetic metals, plain r²SCAN missed 22 measured heats of solution by 0.13 eV on average and up to 0.5, 32 changes of volume by 0.6 Å³ and up to 3.8, with transition metals' the worst, and 18 bindings with a vacancy by 0.07 eV and up to 0.2, and all three heats at saturation were 0.3 to 0.7 eV too high; no compound was checked; no magnet was checked in this functional."}, "notes": ["One atom of Al took the place of one of Sn or Fe in a ferromagnetic supercell of 60 atoms that repeats every 10.5 Å, and the atoms were relaxed in the fixed cell. Each of three unlike sites was calculated.", "An element's sites are numbered in the order in which the structure lists them.", "The values leave out spin–orbit coupling.", "The remaining notes are on the crystal's structure and ground state.", "r²SCAN puts the magnetic metals Cr, Fe and Co too low in energy beside many of their compounds, so one that has been made can seem unstable, most of all where that element is among its competing phases. r²SCAN puts grey tin, the reference for Sn, about 0.1 eV per atom too far below white tin, the metal (against the real difference in Mehl et al., arXiv:2010.07168). So a metal's formation energy can be about 0.1 eV too high for each Sn atom, as our fit to measured intermetallics also finds, with a wide scatter. That changes its energy above the hull only where elemental Sn is a competing phase.", "r²SCAN can give a metal moments that are too large, or that the real one lacks, and can choose the wrong order."], "caution": "The crystal's structure or ground state is in some doubt; see the notes after the results.", "values": {"replaces": "Sn", "site": ["Sn", "6c", 0, 0, 0.1047], "heat_of_solution_from_its_element_eV": -0.41, "chemical_potential_of_the_replaced_atom_for_that_heat_from_its_element_eV": 0.0, "heat_of_solution_at_saturation_eV": 0.42, "change_of_volume_Å3_per_solute_atom": -5.9, "solute_moment_μB": -0.2}, "structure": {"cell": {"a": 5.333, "c": 20.008}, "sites": [["Fe", "18h", 0.1596, 0.8404, 0.4468], ["Sn", "6c", 0, 0, 0.1047], ["Sn", "6c", 0, 0, 0.3303]], "relaxed_in": "r²SCAN", "starting_structure": "a calculated one from the Materials Project"}, "ground_state": {"method": "r²SCAN", "program": "dft", "energy_above_hull_meV_per_atom": 70, "magnetic_order": "ferromagnetic"}, "notes_on_the_results": {"notes": ["Its heat of solution on Sn1 is −0.41 eV, counted from fcc Al (space group Fm-3m), so dissolving it gives off heat. By these energies the host lies above a mixture of other phases, and so can't grow in equilibrium. The conditions that those would set stand in for its growth, with a chemical potential, counted from the element at 0 K, of 0.00 eV for Sn. The heat would be −0.31 eV on Sn2 and 0.21 eV on Fe. At saturation the heat on Sn1 is 0.42 eV, with chemical potentials, counted from the elements at 0 K, of −0.83 eV for Al and 0.00 eV for Sn, in equilibrium with elemental Fe, elemental Sn and solid Fe₅Al (structure by analogy). That heat depends on how stable solid Fe₅Al really is, for which only a predicted structure was used. The higher the heat at saturation, the less dissolves. The host lies 70 meV per atom above its competing phases of other formulas, and is taken as level with them for the chemical potentials, which is a convention: setting them by the host and some of those phases could move a heat by many times that much.", "With the Al on Sn1, relaxing moves the nearest atoms: 9 Fe by 0.06 Å inwards on average. The Al ends 0.13 Å off the site, and as nearest neighbours has 9 Fe at 2.58 to 2.68 Å. By the cell's stress and the host's bulk modulus, each atom of Al would shrink the crystal by 5.9 Å³, or 36% of a mean atom's volume. The Al has a moment of 0.17 μB, against the host's. It changes the crystal's net moment by +0.38 μB.", "On Sn2 the Al would change the volume by −6.8 Å³, has a moment of 0.12 μB against the host's, and has 6 Fe at 2.64 to 2.68 Å and 3 Sn at 2.99 Å. On Fe it would change the volume by +3.6 Å³, has next to no moment, and has 6 Fe at 2.60 to 2.69 Å and 5 Sn at 2.76 to 2.88 Å.", "No site between the atoms was calculated. Each cell was relaxed again after the Al had been pushed 0.3 Å off its place, so that no symmetry could hold it. That gained no more than 0.02 eV. A lower form may still have been missed. Zero-point motion and the entropy of vibrations are left out.", "The remaining notes are on the crystal's structure and ground state.", "Learned potentials relaxed some other structures of this formula and put them higher, and DFT didn't calculate them, so one may still be lower."]}, "run_times": {"this_property": ["Choice of a supercell: 2 s on 16 vCPUs (AMD EPYC).", "r²SCAN single point (10 atoms, 1,080 k-points, spin-polarised): 2.3 min on 16 vCPUs (AMD EPYC).", "r²SCAN single point, 5 runs (spin-polarised): from 97 s (10 atoms, 1,080 k-points) to 19 min (60 atoms, 180 k-points) on 16 vCPUs (AMD EPYC), summing to 52 min.", "r²SCAN relaxation in a fixed cell, 9 runs (60 atoms, 3×3×3 k-mesh, spin-polarised): from 3.8 min to 5.7 min (both of those: 5 steps) on 16 vCPUs (AMD EPYC), summing to 44 min.", "Together these used 26 vCPU-hours.", "Its runs, timed or not, include those on the perfect crystal, but not any shared ones behind its elements' energies and its competing phases."]}}